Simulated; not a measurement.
{"material": "amorphous Sc₀.₉Si₀.₁O₁.₅₅ on GaN", "family": "amorphous insulators on GaN and silicon carbide", "design": {"channel": "GaN", "host": "Sc", "guest": "Si", "share": 0.1, "nitrogen": 0}, "what": "one cell of amorphous Sc₀.₉Si₀.₁O₁.₅₅", "formula": "Sc38O65Si4", "method": "Quenched from the melt with the learned potential PET-MAD, which also gave the vibrations, and relaxed with its cell in r²SCAN (our DFT code). The gap with vibrations is from one snapshot, so its difference from the gap at rest is noisy. A gap is at Γ. It passes over one filled level for every 20 anions, and up to as many empty ones that are spread over fewer than ten atoms. Our DFT code is version 0.2.0, and VASP is version 6.6.1, in our patched build r10. PET-MAD gives forces in two ways, as the gradient of its energy and by a quicker direct prediction, which needn't agree with it. This cell was quenched with the gradient, and the glasses in the method's own check against measurements with the direct forces. The optical permittivity is from r²SCAN in VASP.", "check_against_measurements": {"summary": "Barriers for holes were compared with 18 photoemission values from three groups, mostly of simple oxides on GaN. A change of insulator within one group's values was 0.63 eV off, against 1.03 eV for predicting no change, but among the metal oxides alone it was hardly better than predicting no change. Barriers for electrons failed the same check (1.6 eV off, no better than no change), and oxynitrides, the interface's own dipole and the other properties are unchecked.", "properties": {"barrier for holes": {"bar": "missed, with an error in a change of 0.63 eV, where 0.5 was allowed and predicting no change gives 1.03", "least_change_taken_as_resolved": "0.65 eV"}}, "failed": {"barrier for electrons": "an error in a change of 1.63 eV, against a bar of 0.50 and 1.60 for predicting no change"}}, "known_limit": "Against 12 measured cases on GaN and SiC, ten of this method's conduction edges were within about 0.8 eV, as often high as low. MgO's was about 3 eV too low, and that of an oxide of Al and Ti 1.5 eV too high. So a change in the barrier for electrons between insulators was no better than predicting none.", "caveats": ["By our own rule, a cell is partly crystallised if its cations' strongest Bragg peak is over half a perfect crystal's. Glassy ones have 0.15 to 0.4 of it, and some lie between.", "The hybrid's gaps of these glasses can miss those of real films by about 2 eV either way. Silica's is 9.9 eV against a measured 8.9 (Afanas'ev and Stesmans, 2000), and MgO's barriers on GaN are 2.3 eV for holes and 0.1 for electrons, against a measured 1.2 and 2.8 (Supardan and colleagues, 2019)."], "quench_ps": 14.1, "partly_crystallised": false, "density_g_cm3": 3.569, "optical_permittivity_zz": 3.959, "gap_ev": {"r2scan": 4.158, "hse06": 5.385, "dielectric_dependent_pbe0": 6.18, "dielectric_dependent_pbe0_with_vibrations": 6.154}, "cations": {"Sc": {"anions_around": 5.974, "median_bond_angstrom": 2.111}, "Si": {"anions_around": 4.0, "median_bond_angstrom": 1.647}}, "largest_force_left_ev_angstrom": 0.016, "structure_from_learned_potential": {"lattice_angstrom": [[11.028, 0.0, 0.0], [0.0, 11.028, 0.0], [0.0, 0.0, 11.028]], "sites_fractional": [["Sc", 0.5284, 0.5811, 0.3487], ["O", 0.0119, 0.8236, 0.179], ["O", 0.8715, 0.1913, 0.8975], ["Sc", 0.2214, 0.7993, 0.8012], ["Si", 0.2075, 0.019, 0.0212], ["O", 0.0648, 0.1125, 0.7817], ["O", 0.6252, 0.9153, 0.035], ["Sc", 0.6689, 0.7934, 0.3975], ["O", 0.42, 0.984, 0.5618], ["O", 0.6263, 0.2672, 0.8487], ["O", 0.269, 0.2633, 0.2589], ["O", 0.9662, 0.9314, 0.6633], ["O", 0.2142, 0.4594, 0.1375], ["O", 0.5267, 0.5699, 0.1631], ["Sc", 0.7389, 0.0059, 0.1688], ["Sc", 0.6916, 0.8018, 0.8619], ["Sc", 0.4116, 0.6045, 0.8725], ["O", 0.35, 0.5225, 0.3571], ["Sc", 0.1669, 0.5569, 0.3034], ["Sc", 0.4931, 0.3437, 0.5301], ["O", 0.3201, 0.9471, 0.7981], ["Sc", 0.0178, 0.4658, 0.6136], ["Sc", 0.6992, 0.1074, 0.9151], ["Sc", 0.8646, 0.3017, 0.0423], ["O", 0.1894, 0.0854, 0.5658], ["O", 0.8879, 0.0505, 0.2764], ["O", 0.7289, 0.1773, 0.0915], ["Sc", 0.3765, 0.4043, 0.2155], ["O", 0.8512, 0.4589, 0.5029], ["O", 0.6156, 0.2158, 0.5561], ["O", 0.5561, 0.8714, 0.7703], ["O", 0.5103, 0.0898, 0.9289], ["Sc", 0.324, 0.0805, 0.6757], ["Sc", 0.9452, 0.9888, 0.8602], ["O", 0.0372, 0.8309, 0.4116], ["Sc", 0.7481, 0.6006, 0.5889], ["O", 0.4978, 0.3177, 0.103], ["O", 0.498, 0.7335, 0.9649], ["O", 0.5122, 0.7818, 0.2906], ["Sc", 0.4429, 0.2463, 0.9338], ["Sc", 0.543, 0.0808, 0.4636], ["O", 0.8884, 0.7935, 0.8702], ["Sc", 0.8333, 0.467, 0.3199], ["Sc", 0.1485, 0.2543, 0.1228], ["Sc", 0.133, 0.5081, 0.961], ["Sc", 0.0021, 0.7762, 0.5814], ["O", 0.7636, 0.8263, 0.2317], ["Sc", 0.3336, 0.8276, 0.3268], ["O", 0.7288, 0.6124, 0.3391], ["O", 0.3747, 0.6984, 0.7258], ["Sc", 0.7856, 0.2838, 0.5545], ["Sc", 0.0619, 0.9655, 0.2866], ["Sc", 0.9119, 0.7355, 0.3214], ["O", 0.7524, 0.407, 0.1575], ["Sc", 0.4821, 0.8199, 0.614], ["O", 0.838, 0.1034, 0.5477], ["O", 0.245, 0.6723, 0.9366], ["O", 0.2433, 0.9839, 0.3281], ["O", 0.1514, 0.7211, 0.6623], ["O", 0.9239, 0.6217, 0.6558], ["O", 0.6069, 0.0925, 0.2896], ["O", 0.0485, 0.3398, 0.9914], ["O", 0.0449, 0.1598, 0.398], ["O", 0.7192, 0.6571, 0.7601], ["O", 0.2985, 0.4383, 0.8672], ["O", 0.3956, 0.2077, 0.4768], ["O", 0.7336, 0.673, 0.0273], ["O", 0.554, 0.4816, 0.8821], ["O", 0.373, 0.456, 0.6339], ["Sc", 0.6312, 0.2634, 0.226], ["O", 0.5818, 0.671, 0.5167], ["O", 0.3466, 0.7551, 0.4855], ["Sc", 0.8908, 0.6093, 0.8402], ["Si", 0.925, 0.1877, 0.314], ["O", 0.9729, 0.2698, 0.1994], ["O", 0.5564, 0.392, 0.3601], ["O", 0.2628, 0.1541, 0.9852], ["Si", 0.2981, 0.3724, 0.7323], ["O", 0.3079, 0.9156, 0.0611], ["O", 0.7627, 0.9849, 0.7931], ["O", 0.7821, 0.4422, 0.902], ["O", 0.1328, 0.5408, 0.4883], ["O", 0.378, 0.2484, 0.7505], ["O", 0.2279, 0.7144, 0.2334], ["O", 0.8233, 0.7752, 0.501], ["Sc", 0.0195, 0.2806, 0.8157], ["Sc", 0.2803, 0.6173, 0.5719], ["O", 0.1184, 0.9196, 0.9414], ["O", 0.0274, 0.4853, 0.8085], ["Si", 0.6639, 0.4051, 0.8141], ["O", 0.8566, 0.9696, 0.0263], ["Sc", 0.4575, 0.9187, 0.9252], ["O", 0.0173, 0.6454, 0.0085], ["Sc", 0.6496, 0.5074, 0.0469], ["Sc", 0.1593, 0.7653, 0.0739], ["Sc", 0.8827, 0.7898, 0.0535], ["Sc", 0.5907, 0.7561, 0.1229], ["O", 0.9435, 0.2914, 0.6474], ["O", 0.9782, 0.5709, 0.2845], ["O", 0.678, 0.4245, 0.6683], ["O", 0.1647, 0.3447, 0.6843], ["Sc", 0.2418, 0.1481, 0.402], ["O", 0.1164, 0.0652, 0.1304], ["O", 0.8106, 0.2699, 0.3619], ["Sc", 0.0171, 0.1106, 0.6037], ["Sc", 0.7844, 0.9529, 0.6146], ["O", 0.6319, 0.924, 0.5134]]}, "structure_after_r2scan": {"lattice_angstrom": [[11.133, -0.139, 0.189], [-0.139, 10.907, -0.082], [0.189, -0.082, 10.967]], "sites_fractional": [["Sc", 0.4979, 0.5907, 0.3652], ["O", 0.0151, 0.8245, 0.18], ["O", 0.8688, 0.1939, 0.8982], ["Sc", 0.2228, 0.806, 0.804], ["Si", 0.2051, 0.0254, 0.014], ["O", 0.0645, 0.116, 0.7809], ["O", 0.6275, 0.9173, 0.0331], ["Sc", 0.6748, 0.7898, 0.399], ["O", 0.4044, 0.9515, 0.5224], ["O", 0.6246, 0.2638, 0.8428], ["O", 0.2739, 0.2632, 0.2477], ["O", 0.9621, 0.936, 0.666], ["O", 0.2128, 0.4635, 0.1328], ["O", 0.5235, 0.573, 0.1753], ["Sc", 0.7433, 0.006, 0.1698], ["Sc", 0.6928, 0.8002, 0.8655], ["Sc", 0.4081, 0.6038, 0.8734], ["O", 0.3388, 0.5062, 0.3507], ["Sc", 0.1699, 0.564, 0.3058], ["Sc", 0.5024, 0.3369, 0.5398], ["O", 0.3333, 0.948, 0.7807], ["Sc", 0.0127, 0.4638, 0.612], ["Sc", 0.697, 0.1091, 0.9185], ["Sc", 0.8649, 0.3036, 0.0463], ["O", 0.1872, 0.081, 0.5583], ["O", 0.8903, 0.0493, 0.2776], ["O", 0.7299, 0.1788, 0.0951], ["Sc", 0.374, 0.4115, 0.2004], ["O", 0.854, 0.4534, 0.5055], ["O", 0.6165, 0.2026, 0.5564], ["O", 0.561, 0.8653, 0.767], ["O", 0.5097, 0.0904, 0.9372], ["Sc", 0.328, 0.0761, 0.6496], ["Sc", 0.9442, 0.9897, 0.8601], ["O", 0.0412, 0.8331, 0.4137], ["Sc", 0.751, 0.5995, 0.5844], ["O", 0.5097, 0.3276, 0.0975], ["O", 0.4928, 0.7339, 0.9691], ["O", 0.5143, 0.7903, 0.3001], ["Sc", 0.4444, 0.2467, 0.9282], ["Sc", 0.5442, 0.0699, 0.4561], ["O", 0.887, 0.7929, 0.8706], ["Sc", 0.8401, 0.4659, 0.3219], ["Sc", 0.1476, 0.2611, 0.1193], ["Sc", 0.1272, 0.5139, 0.9593], ["Sc", 0.0019, 0.7804, 0.5846], ["O", 0.7652, 0.8245, 0.2303], ["Sc", 0.3394, 0.8425, 0.3557], ["O", 0.7521, 0.6176, 0.3544], ["O", 0.371, 0.6956, 0.728], ["Sc", 0.7852, 0.2771, 0.5566], ["Sc", 0.064, 0.9699, 0.2882], ["Sc", 0.9153, 0.7351, 0.3237], ["O", 0.7521, 0.4115, 0.1611], ["Sc", 0.4841, 0.8101, 0.6141], ["O", 0.8418, 0.1, 0.545], ["O", 0.2436, 0.6745, 0.9394], ["O", 0.2426, 0.9911, 0.322], ["O", 0.154, 0.7345, 0.6609], ["O", 0.9239, 0.622, 0.6544], ["O", 0.6059, 0.0936, 0.287], ["O", 0.0463, 0.3425, 0.9912], ["O", 0.0463, 0.1668, 0.3958], ["O", 0.7192, 0.6532, 0.7604], ["O", 0.2937, 0.4376, 0.8646], ["O", 0.397, 0.1933, 0.4873], ["O", 0.7268, 0.6727, 0.0278], ["O", 0.5476, 0.4777, 0.8848], ["O", 0.3756, 0.4525, 0.6316], ["Sc", 0.6283, 0.2687, 0.2299], ["O", 0.5862, 0.67, 0.5212], ["O", 0.3636, 0.7117, 0.4761], ["Sc", 0.8864, 0.6081, 0.8398], ["Si", 0.9259, 0.1886, 0.3159], ["O", 0.9728, 0.2745, 0.2012], ["O", 0.5571, 0.3965, 0.3729], ["O", 0.2631, 0.1617, 0.9795], ["Si", 0.2968, 0.3674, 0.7302], ["O", 0.3031, 0.9213, 0.0482], ["O", 0.7624, 0.9829, 0.7997], ["O", 0.7752, 0.4431, 0.8992], ["O", 0.1303, 0.5415, 0.4903], ["O", 0.3759, 0.2438, 0.745], ["O", 0.2375, 0.7262, 0.2423], ["O", 0.8246, 0.7838, 0.5093], ["Sc", 0.0172, 0.2835, 0.8154], ["Sc", 0.2717, 0.6074, 0.5849], ["O", 0.1191, 0.9251, 0.9331], ["O", 0.025, 0.4875, 0.8063], ["Si", 0.6592, 0.4058, 0.8127], ["O", 0.8625, 0.9696, 0.0307], ["Sc", 0.4584, 0.9186, 0.921], ["O", 0.013, 0.6476, 0.0087], ["Sc", 0.6419, 0.5014, 0.0531], ["Sc", 0.1682, 0.7708, 0.0834], ["Sc", 0.8847, 0.7874, 0.0559], ["Sc", 0.5858, 0.7582, 0.1253], ["O", 0.9406, 0.2891, 0.6493], ["O", 0.986, 0.5721, 0.2856], ["O", 0.6697, 0.4214, 0.6648], ["O", 0.1651, 0.3447, 0.6796], ["Sc", 0.2442, 0.1571, 0.3957], ["O", 0.1155, 0.069, 0.1275], ["O", 0.8092, 0.2669, 0.3635], ["Sc", 0.017, 0.1117, 0.6031], ["Sc", 0.7815, 0.9507, 0.6176], ["O", 0.6315, 0.9234, 0.5175]]}, "run_times": ["r²SCAN and HSE06 on the channel's crystal in our DFT code (4 atoms): 11 s on 16 vCPUs (Intel Xeon).", "melt and quench of the insulator on the channel with PET-MAD, 10 runs (289 atoms): 643 to 1,403 s each on 16 vCPUs (AMD EPYC, Intel Xeon).", "r²SCAN relaxation of the stack in our DFT code, 10 runs (379 atoms): 439 to 1,582 s each on 16 vCPUs (AMD EPYC, Intel Xeon).", "melt, quench and vibrations of the glass with PET-MAD, on its energy's gradient, 6 runs (107 atoms): 3,267 to 3,553 s each on 4 vCPUs (AMD EPYC).", "r²SCAN relaxation of the glass in our DFT code, 6 runs (107 atoms): 120 to 359 s each on 16 vCPUs (AMD EPYC, Intel Xeon).", "levels of the glass in our DFT code, once with HSE06 and twice with dielectric-dependent PBE0, 6 runs (107 atoms): 250 to 1,252 s each on 16 vCPUs (AMD EPYC, Intel Xeon)."]}